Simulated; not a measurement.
{"material": "amorphous Ga₀.₈Nb₀.₂O₁.₇ on monolayer MoS₂", "family": "amorphous insulators on monolayer channels", "design": {"channel": "MoS2", "host": "Ga", "guest": "Nb", "share": 0.2, "nitrogen": 0}, "what": "one periodic stack of amorphous Ga₀.₈Nb₀.₂O₁.₇ and monolayer MoS₂, with two interfaces", "formula": "Ga40Mo12Nb10H8O89S24", "method": "A stack is periodic, with one perfect trigonal prismatic sheet of 12 formula units between the two faces of a film of the insulator. The film was melted and quenched alone by the learned potential PET-MAD, with every mass set to 25 u, and four hydrogens on each face, which extra anions balance (two H₂O in an oxide). Restraints kept it within 21 Å, the anions apart, and each hydrogen on an anion near its face. That potential, with D3's dispersion, laid the sheet on the film and set the stack's height. Then r²SCAN+rVV10 relaxed its atoms for up to about eight steps at Γ, and r²SCAN at one other k-point lined up the sheet and the film's middle by the potentials at their atoms. The insulator's edges are medians over 6 cells of the glass alone, which PET-MAD quenched and r²SCAN relaxed. They are from PBE0 with 1/ε∞ of exact exchange, in one snapshot of PET-MAD's zero-point and 300 K vibrations. The sheet is cut from the 2H crystal, as r²SCAN+rVV10 relaxes that. Its edges are the free sheet's in HSE06, each moved as spin–orbit coupling moves r²SCAN's. The code is our DFT code, but for the crystal, the spin–orbit shifts and the glass's ε∞, which are VASP's.", "check_against_measurements": {"summary": "This method failed its check, against 20 barriers for holes by photoemission on MoS₂ and WS₂ of one or more layers. A change of insulator was 1.31 eV off (root mean square), where 0.5 was allowed and predicting no change gives 1.28. The values were 1.0 eV off, and the worst, one each of TiO₂ and ZnO, 2.5 eV. Three changes of channel on silica were 0.95 eV off, against 0.57. Six conduction edges by internal photoemission were from 0.4 eV too low to 1.4 eV too high. These figures are from before hydrogen was tethered to the anions in the melt. The channel's gap, which the barrier for electrons subtracts, is unchecked, as are the density, the permittivity and the bonds.", "properties": {}}, "caveats": ["The barriers rest on the dipoles of the film's faces, which the potential and the assumed amount of hydrogen set, and the standard errors leave that out. The potential feels no long-range field, and nothing keeps a film unpolarised. So a stack's barriers are for the film's middle, between faces whose own can differ by 2 eV. An insulator that is grown on a sheet may meet it quite differently, and its screening of the sheet's gap isn't included.", "A stack has a gap if r²SCAN gives it over 0.3 eV at its one k-point. The others are averaged in, and the mean is unsound if they are the majority.", "By our own rule, a cell is partly crystallised if its cations' strongest Bragg peak is over half a perfect crystal's. Glassy ones have 0.15 to 0.4 of it, and some lie between.", "The hybrid's gaps of these glasses can miss those of real films by about 2 eV either way. Silica's is 9.9 eV against a measured 8.9 (Afanas'ev and Stesmans, 2000).", "The quick quench leaves defects in some films, such as molecules of water, or silicon with under four anions."], "this_stack": {"electron_barrier_ev": 0.938, "hole_barrier_ev": 2.381, "r2scan_gap_at_one_k_point_ev": 2.114}, "mean_of_all_stacks": {"electron_barrier_ev": 0.733, "hole_barrier_ev": 2.585, "percent_with_a_gap": 100.0}, "partly_crystallised": false, "strongest_bragg_peak_of_the_cations": 0.195, "closest_pair_across_without_hydrogen": {"atoms": "S–O", "angstrom": 2.92}, "hydrogens_on_no_anion": 0, "oxygens_with_two_or_more_hydrogens": 0, "quench_ps": 14.4, "structure_from_learned_potential": {"lattice_angstrom": [[11.0, 0.0, 0.0], [-5.5, 9.526, 0.0], [0.0, 0.0, 25.952]], "sites_fractional": [["Mo", 0.1531, 0.6686, 0.0697], ["S", 0.8183, 0.3359, 0.0098], ["S", 0.8185, 0.335, 0.1291], ["Mo", 0.3181, 0.0016, 0.0692], ["S", 0.9862, 0.6686, 0.0101], ["S", 0.985, 0.6692, 0.1293], ["Mo", 0.1521, 0.1681, 0.0688], ["S", 0.8188, 0.8348, 0.0089], ["S", 0.8198, 0.836, 0.1288], ["Mo", 0.3187, 0.501, 0.0688], ["S", 0.9852, 0.1687, 0.0088], ["S", 0.9858, 0.1684, 0.1288], ["Mo", 0.485, 0.8352, 0.0693], ["S", 0.1528, 0.5027, 0.0092], ["S", 0.1539, 0.5013, 0.1287], ["Mo", 0.4827, 0.3339, 0.0696], ["S", 0.1522, 0.0015, 0.0089], ["S", 0.1517, 0.0022, 0.1289], ["Mo", 0.6511, 0.6689, 0.0691], ["S", 0.318, 0.3345, 0.0089], ["S", 0.3168, 0.3344, 0.1291], ["Mo", 0.8185, 0.0015, 0.0689], ["S", 0.4847, 0.669, 0.009], ["S", 0.4841, 0.6682, 0.1289], ["Mo", 0.6507, 0.1677, 0.0692], ["S", 0.3187, 0.8352, 0.0094], ["S", 0.3192, 0.836, 0.1294], ["Mo", 0.8171, 0.5019, 0.0696], ["S", 0.4846, 0.1682, 0.0093], ["S", 0.4841, 0.1679, 0.1294], ["Mo", 0.9858, 0.836, 0.069], ["S", 0.6487, 0.5006, 0.0104], ["S", 0.6493, 0.5021, 0.1291], ["Mo", 0.9864, 0.3355, 0.069], ["S", 0.6512, 0.0018, 0.0091], ["S", 0.652, 0.0017, 0.1291], ["O", 0.4164, 0.084, 0.5513], ["O", 0.688, 0.2562, 0.8894], ["O", 0.3659, 0.6092, 0.6343], ["O", 0.4079, 0.4675, 0.3742], ["Ga", 0.3142, 0.5602, 0.5653], ["Ga", 0.5326, 0.1117, 0.4969], ["Ga", 0.9232, 0.3206, 0.3418], ["O", 0.7088, 0.2617, 0.4968], ["Ga", 0.2583, 0.4123, 0.662], ["O", 0.4509, 0.9424, 0.8021], ["O", 0.8633, 0.9382, 0.3252], ["Ga", 0.0799, 0.2053, 0.7469], ["Ga", 0.0554, 0.0431, 0.6467], ["O", 0.3462, 0.0326, 0.2868], ["O", 0.0756, 0.8833, 0.6562], ["O", 0.3694, 0.4758, 0.721], ["Ga", 0.7521, 0.043, 0.6415], ["O", 0.0926, 0.3549, 0.7022], ["O", 0.1392, 0.0978, 0.574], ["Ga", 0.9391, 0.5609, 0.2557], ["O", 0.8842, 0.432, 0.7336], ["Ga", 0.0124, 0.1073, 0.3047], ["O", 0.6591, 0.1666, 0.781], ["Nb", 0.5813, 0.9606, 0.7549], ["O", 0.2427, 0.2163, 0.7707], ["O", 0.0048, 0.7502, 0.2673], ["O", 0.257, 0.9905, 0.745], ["Ga", 0.4447, 0.5015, 0.3053], ["O", 0.8746, 0.4608, 0.3196], ["O", 0.1203, 0.0876, 0.4491], ["Ga", 0.0878, 0.9035, 0.443], ["O", 0.9391, 0.527, 0.8332], ["O", 0.7068, 0.8754, 0.5461], ["O", 0.4221, 0.3753, 0.4666], ["Nb", 0.6412, 0.7021, 0.6069], ["O", 0.1782, 0.5893, 0.78], ["O", 0.166, 0.3709, 0.4429], ["O", 0.0017, 0.3716, 0.9048], ["O", 0.2542, 0.4137, 0.8292], ["Ga", 0.0717, 0.3138, 0.8558], ["Ga", 0.6664, 0.5391, 0.8698], ["Ga", 0.3346, 0.1707, 0.7154], ["O", 0.5449, 0.593, 0.7895], ["O", 0.4565, 0.1505, 0.4401], ["O", 0.3849, 0.6292, 0.2887], ["O", 0.969, 0.235, 0.794], ["O", 0.518, 0.9363, 0.4778], ["Nb", 0.3637, 0.5995, 0.7932], ["O", 0.0077, 0.0202, 0.719], ["Ga", 0.3321, 0.1938, 0.2944], ["Nb", 0.6609, 0.875, 0.4806], ["O", 0.6602, 0.4292, 0.812], ["O", 0.2672, 0.6322, 0.5134], ["O", 0.732, 0.1479, 0.3394], ["Nb", 0.7963, 0.4125, 0.4526], ["O", 0.236, 0.7556, 0.3074], ["Nb", 0.339, 0.1808, 0.5887], ["O", 0.1865, 0.3816, 0.5913], ["O", 0.2164, 0.8438, 0.4656], ["O", 0.961, 0.5693, 0.4794], ["Ga", 0.5972, 0.2437, 0.8308], ["O", 0.5002, 0.6057, 0.5508], ["O", 0.0462, 0.7042, 0.5638], ["Ga", 0.8341, 0.2535, 0.7525], ["O", 0.4011, 0.1621, 0.8371], ["Ga", 0.2655, 0.502, 0.3936], ["O", 0.1354, 0.0578, 0.2824], ["O", 0.4175, 0.7013, 0.8483], ["Ga", 0.5406, 0.0897, 0.3191], ["O", 0.5204, 0.9415, 0.2746], ["O", 0.9581, 0.1896, 0.5091], ["O", 0.6685, 0.4229, 0.4006], ["Ga", 0.1373, 0.7729, 0.6247], ["O", 0.6457, 0.584, 0.3114], ["O", 0.717, 0.5257, 0.5026], ["Nb", 0.1583, 0.8789, 0.3065], ["O", 0.0221, 0.72, 0.7594], ["O", 0.4397, 0.7446, 0.7376], ["Ga", 0.0494, 0.2085, 0.5673], ["O", 0.6963, 0.9058, 0.79], ["Ga", 0.435, 0.797, 0.33], ["Ga", 0.5579, 0.5355, 0.4958], ["O", 0.2378, 0.2185, 0.6621], ["Ga", 0.0707, 0.5137, 0.7204], ["O", 0.2979, 0.1946, 0.3663], ["Ga", 0.1053, 0.6844, 0.8183], ["O", 0.5731, 0.5461, 0.6513], ["O", 0.1264, 0.4538, 0.3417], ["Ga", 0.4787, 0.0223, 0.6222], ["O", 0.6754, 0.8485, 0.6502], ["O", 0.888, 0.3466, 0.4129], ["O", 0.4487, 0.9528, 0.3704], ["O", 0.1856, 0.8426, 0.8539], ["O", 0.7548, 0.6167, 0.727], ["O", 0.469, 0.4, 0.8866], ["O", 0.1423, 0.1902, 0.8765], ["O", 0.9317, 0.82, 0.4807], ["O", 0.749, 0.4822, 0.2395], ["O", 0.1578, 0.658, 0.6745], ["O", 0.6527, 0.087, 0.5981], ["O", 0.9377, 0.1053, 0.6224], ["O", 0.0695, 0.5189, 0.2345], ["O", 0.6107, 0.822, 0.3508], ["O", 0.6387, 0.6951, 0.8888], ["O", 0.6855, 0.8188, 0.2377], ["O", 0.3685, 0.3532, 0.263], ["O", 0.8181, 0.6972, 0.8293], ["Ga", 0.1948, 0.5732, 0.286], ["O", 0.1034, 0.8751, 0.3733], ["Nb", 0.4502, 0.299, 0.4073], ["O", 0.4936, 0.9485, 0.6877], ["O", 0.3391, 0.693, 0.3972], ["Ga", 0.861, 0.4071, 0.89], ["O", 0.8017, 0.009, 0.435], ["Ga", 0.3166, 0.2781, 0.8381], ["Ga", 0.3632, 0.7524, 0.6723], ["Ga", 0.8375, 0.5686, 0.7805], ["Ga", 0.6976, 0.4435, 0.319], ["O", 0.7671, 0.0987, 0.71], ["O", 0.5137, 0.3149, 0.7262], ["Ga", 0.3656, 0.8544, 0.4289], ["Ga", 0.0659, 0.8841, 0.7293], ["Ga", 0.7107, 0.7742, 0.3024], ["Ga", 0.8807, 0.6816, 0.527], ["Ga", 0.7591, 0.0047, 0.3638], ["Ga", 0.3096, 0.9797, 0.8135], ["O", 0.5433, 0.2643, 0.3214], ["Nb", 0.5624, 0.5007, 0.7232], ["O", 0.9806, 0.1777, 0.3686], ["Ga", 0.6962, 0.7602, 0.8193], ["O", 0.4423, 0.354, 0.572], ["O", 0.8046, 0.7147, 0.5872], ["O", 0.9597, 0.229, 0.2753], ["O", 0.7975, 0.5344, 0.9172], ["Nb", 0.0285, 0.1862, 0.443], ["O", 0.5975, 0.6981, 0.4575], ["O", 0.3263, 0.8411, 0.612], ["O", 0.4019, 0.1267, 0.6499], ["Ga", 0.1373, 0.6808, 0.5074], ["H", 0.0116, 0.2928, 0.2476], ["H", 0.6214, 0.74, 0.217], ["H", 0.7122, 0.4013, 0.2172], ["H", 0.598, 0.9368, 0.2587], ["H", 0.1042, 0.1117, 0.8998], ["H", 0.4667, 0.3395, 0.9141], ["H", 0.5424, 0.6745, 0.8934], ["H", 0.8737, 0.6307, 0.9169]]}, "structure_after_r2scan": {"lattice_angstrom": [[11.0, 0.0, 0.0], [-5.5, 9.526, 0.0], [0.0, 0.0, 25.952]], "sites_fractional": [["Mo", 0.1434, 0.6139, 0.0754], ["S", 0.8096, 0.2821, 0.0142], ["S", 0.8088, 0.2813, 0.1347], ["Mo", 0.3088, 0.9472, 0.0747], ["S", 0.9776, 0.6141, 0.0152], ["S", 0.9749, 0.6145, 0.1348], ["Mo", 0.1416, 0.114, 0.0743], ["S", 0.8093, 0.7811, 0.014], ["S", 0.8095, 0.7816, 0.1346], ["Mo", 0.3092, 0.4473, 0.0746], ["S", 0.9753, 0.1147, 0.0141], ["S", 0.9751, 0.114, 0.1347], ["Mo", 0.4756, 0.7818, 0.0746], ["S", 0.1434, 0.4483, 0.0146], ["S", 0.1434, 0.4462, 0.1348], ["Mo", 0.4735, 0.2792, 0.0746], ["S", 0.1424, 0.9475, 0.0143], ["S", 0.1421, 0.9479, 0.1348], ["Mo", 0.6425, 0.6156, 0.0743], ["S", 0.3083, 0.2807, 0.014], ["S", 0.3074, 0.2797, 0.1348], ["Mo", 0.8086, 0.9476, 0.0743], ["S", 0.4754, 0.6148, 0.0142], ["S", 0.4758, 0.6148, 0.1347], ["Mo", 0.6422, 0.115, 0.0741], ["S", 0.3084, 0.7804, 0.0146], ["S", 0.3094, 0.7812, 0.1354], ["Mo", 0.8084, 0.4474, 0.0745], ["S", 0.4746, 0.1135, 0.0141], ["S", 0.4755, 0.1138, 0.1349], ["Mo", 0.9755, 0.7814, 0.0745], ["S", 0.6397, 0.4461, 0.015], ["S", 0.6399, 0.4475, 0.1337], ["Mo", 0.976, 0.2815, 0.0744], ["S", 0.6419, 0.948, 0.014], ["S", 0.6427, 0.9492, 0.1343], ["O", 0.4202, 0.0987, 0.5505], ["O", 0.6944, 0.2642, 0.8888], ["O", 0.3654, 0.6205, 0.6317], ["O", 0.4125, 0.4778, 0.3728], ["Ga", 0.3168, 0.5708, 0.5627], ["Ga", 0.5383, 0.1254, 0.4967], ["Ga", 0.9307, 0.3358, 0.3408], ["O", 0.7136, 0.2768, 0.4973], ["Ga", 0.2565, 0.4231, 0.6595], ["O", 0.4495, 0.9516, 0.8002], ["O", 0.8677, 0.9544, 0.3193], ["Ga", 0.0797, 0.2166, 0.7449], ["Ga", 0.0537, 0.0527, 0.6448], ["O", 0.3555, 0.0482, 0.285], ["O", 0.0756, 0.8936, 0.6545], ["O", 0.3703, 0.4875, 0.7178], ["Ga", 0.7521, 0.0556, 0.6405], ["O", 0.093, 0.367, 0.7008], ["O", 0.1367, 0.1073, 0.5725], ["Ga", 0.946, 0.5711, 0.2548], ["O", 0.8834, 0.4425, 0.7337], ["Ga", 0.0202, 0.123, 0.3013], ["O", 0.658, 0.1766, 0.7805], ["Nb", 0.5815, 0.9721, 0.7533], ["O", 0.2429, 0.2287, 0.7688], ["O", 0.0137, 0.7623, 0.2643], ["O", 0.2566, 0.0027, 0.7432], ["Ga", 0.4522, 0.5152, 0.3043], ["O", 0.8867, 0.4804, 0.3208], ["O", 0.1199, 0.0998, 0.4465], ["Ga", 0.0921, 0.9177, 0.4397], ["O", 0.9402, 0.5396, 0.8332], ["O", 0.7108, 0.8897, 0.5432], ["O", 0.4316, 0.3888, 0.4643], ["Nb", 0.645, 0.7171, 0.6038], ["O", 0.1775, 0.6001, 0.7781], ["O", 0.1715, 0.3837, 0.4417], ["O", 0.0068, 0.3868, 0.904], ["O", 0.2545, 0.425, 0.8276], ["Ga", 0.0729, 0.3253, 0.8547], ["Ga", 0.6673, 0.5499, 0.8711], ["Ga", 0.3354, 0.1836, 0.7137], ["O", 0.5449, 0.6047, 0.7871], ["O", 0.4624, 0.1629, 0.4392], ["O", 0.3938, 0.644, 0.2875], ["O", 0.9699, 0.2458, 0.7929], ["O", 0.5233, 0.9507, 0.4764], ["Nb", 0.3636, 0.6102, 0.791], ["O", 0.0078, 0.0313, 0.7173], ["Ga", 0.3379, 0.2072, 0.2931], ["Nb", 0.6661, 0.8892, 0.4776], ["O", 0.6603, 0.4387, 0.814], ["O", 0.2711, 0.6455, 0.5113], ["O", 0.7385, 0.1646, 0.3363], ["Nb", 0.8035, 0.4234, 0.4515], ["O", 0.2466, 0.7724, 0.3059], ["Nb", 0.3366, 0.1911, 0.5873], ["O", 0.1844, 0.3933, 0.5889], ["O", 0.2207, 0.8581, 0.4629], ["O", 0.9691, 0.5809, 0.4754], ["Ga", 0.5976, 0.2527, 0.8318], ["O", 0.5043, 0.6187, 0.5481], ["O", 0.0494, 0.7172, 0.5612], ["Ga", 0.8337, 0.2643, 0.7526], ["O", 0.4022, 0.174, 0.8348], ["Ga", 0.2728, 0.516, 0.393], ["O", 0.1427, 0.071, 0.28], ["O", 0.4166, 0.712, 0.8461], ["Ga", 0.5457, 0.1052, 0.3176], ["O", 0.5295, 0.9568, 0.2736], ["O", 0.9577, 0.2003, 0.5072], ["O", 0.6787, 0.4375, 0.4004], ["Ga", 0.1373, 0.7832, 0.6229], ["O", 0.653, 0.5972, 0.3105], ["O", 0.7237, 0.5401, 0.5023], ["Nb", 0.1648, 0.8924, 0.3036], ["O", 0.0204, 0.731, 0.7586], ["O", 0.439, 0.7553, 0.7354], ["Ga", 0.0486, 0.219, 0.5655], ["O", 0.6926, 0.9129, 0.7883], ["Ga", 0.4435, 0.8127, 0.329], ["Ga", 0.5652, 0.5501, 0.4928], ["O", 0.2366, 0.2291, 0.6602], ["Ga", 0.069, 0.5249, 0.7188], ["O", 0.3008, 0.2033, 0.365], ["Ga", 0.1059, 0.6959, 0.8168], ["O", 0.579, 0.5625, 0.6486], ["O", 0.134, 0.4695, 0.3414], ["Ga", 0.4784, 0.0353, 0.6207], ["O", 0.6723, 0.8607, 0.6473], ["O", 0.8914, 0.3498, 0.4127], ["O", 0.4572, 0.9686, 0.3691], ["O", 0.1861, 0.8547, 0.852], ["O", 0.7548, 0.6269, 0.7269], ["O", 0.4692, 0.4107, 0.8845], ["O", 0.1416, 0.1995, 0.8741], ["O", 0.9368, 0.8318, 0.4778], ["O", 0.7543, 0.4715, 0.2432], ["O", 0.1572, 0.6687, 0.6728], ["O", 0.6534, 0.1006, 0.5971], ["O", 0.937, 0.1174, 0.6211], ["O", 0.079, 0.5321, 0.2343], ["O", 0.6188, 0.8376, 0.3503], ["O", 0.6359, 0.7054, 0.8883], ["O", 0.6733, 0.8156, 0.2362], ["O", 0.3785, 0.3678, 0.2614], ["O", 0.8161, 0.706, 0.8297], ["Ga", 0.2036, 0.589, 0.2859], ["O", 0.1058, 0.8861, 0.3701], ["Nb", 0.4561, 0.3089, 0.4047], ["O", 0.494, 0.9603, 0.6861], ["O", 0.3473, 0.7078, 0.396], ["Ga", 0.8636, 0.4189, 0.8896], ["O", 0.8072, 0.024, 0.4321], ["Ga", 0.3174, 0.2886, 0.8363], ["Ga", 0.3638, 0.7639, 0.6701], ["Ga", 0.8352, 0.5783, 0.7809], ["Ga", 0.7067, 0.4579, 0.3204], ["O", 0.7667, 0.1105, 0.7092], ["O", 0.5143, 0.3286, 0.7249], ["Ga", 0.3716, 0.8698, 0.427], ["Ga", 0.0662, 0.8948, 0.7276], ["Ga", 0.7142, 0.7868, 0.3012], ["Ga", 0.8852, 0.6975, 0.5257], ["Ga", 0.768, 0.0223, 0.3606], ["Ga", 0.3105, 0.9918, 0.8115], ["O", 0.5468, 0.2803, 0.3247], ["Nb", 0.5626, 0.5139, 0.7203], ["O", 0.9858, 0.1902, 0.3656], ["Ga", 0.6946, 0.7689, 0.8184], ["O", 0.4347, 0.3652, 0.5717], ["O", 0.8119, 0.7349, 0.5856], ["O", 0.9707, 0.2476, 0.2729], ["O", 0.7971, 0.5434, 0.9188], ["Nb", 0.0297, 0.2002, 0.4409], ["O", 0.6054, 0.7127, 0.4548], ["O", 0.3266, 0.8536, 0.6103], ["O", 0.4011, 0.1383, 0.6489], ["Ga", 0.1419, 0.6953, 0.5047], ["H", 0.019, 0.3121, 0.2448], ["H", 0.5772, 0.7489, 0.2272], ["H", 0.7077, 0.4893, 0.2152], ["H", 0.6094, 0.9562, 0.2578], ["H", 0.109, 0.1293, 0.9007], ["H", 0.4342, 0.4103, 0.9188], ["H", 0.5402, 0.6868, 0.8929], ["H", 0.874, 0.6396, 0.92]]}, "definitions": "The barrier for holes is the channel's valence edge less the insulator's, and that for electrons is the insulator's conduction edge less the channel's. By our own rule, the glass's valence edge passes over one filled level for every 20 anions, which in oxides usually puts it 0.2 to 0.7 eV under the highest, and with nitrogen can put it further. Its conduction edge passes over up to as many empty levels that are spread over fewer than ten atoms.", "run_times": ["r²SCAN and HSE06 on the channel in our DFT code, 2 runs (3 to 12 atoms): 8 to 30 s each on 16 vCPUs (AMD EPYC, Intel Xeon).", "melt, quench and vibrations of the glass with PET-MAD, 6 runs (119 atoms): 2,538 to 2,994 s each on 4 vCPUs (AMD EPYC).", "r²SCAN relaxation of the glass in our DFT code, 6 runs (119 atoms): 226 to 784 s each on 16 vCPUs (AMD EPYC).", "levels of the glass in our DFT code, once with HSE06 and twice with dielectric-dependent PBE0, 6 runs (119 atoms): 378 to 863 s each on 16 vCPUs (AMD EPYC, Intel Xeon).", "melt and quench of the film with PET-MAD, 16 runs (147 atoms): 2,465 to 3,676 s each on 4 vCPUs (AMD EPYC).", "relaxation of the sheet on the film with PET-MAD and D3, 16 runs (183 atoms): 520 to 2,591 s each on 4 vCPUs (AMD EPYC).", "r²SCAN+rVV10 relaxation of the stack in our DFT code, 16 runs (183 atoms): 68 to 281 s each on 16 vCPUs (AMD EPYC, Intel Xeon)."]}